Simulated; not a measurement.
{"formula": "NaAgFeBr5", "space_group": "C2/c", "property": "band gap", "method": {"name": "HSE06, without phonons or spin–orbit coupling", "program": "dft", "known_error": "In our tests on 44 magnetic insulators of 3d metals, HSE06 missed the measured gap, mostly an edge of absorption, by 0.7 eV on average, and was usually too wide."}, "notes": ["Whether the gap is direct is judged in the zone of the magnetic cell, which is twice as large as the crystal's primitive cell and folds its bands.", "The remaining notes are on the crystal's structure and ground state.", "r²SCAN+U+rVV10 can choose the wrong magnetic order, or give one to a crystal that really has none."], "structure": {"cell": {"a": 9.465, "b": 11.684, "c": 9.322, "beta": 112.19}, "sites": [["Na", "4e", 0, 0.3395, 0.25], ["Ag", "4a", 0, 0, 0], ["Fe", "4e", 0, 0.6654, 0.25], ["Br", "4e", 0, 0.0966, 0.25], ["Br", "8f", 0.1386, 0.2211, 0.6406], ["Br", "8f", 0.1671, 0.4545, 0.9456]], "relaxed_in": "r²SCAN+U+rVV10 (U = 2.5 eV on Fe)", "starting_structure": "a calculated one from the Alexandria database"}, "values": {"band_gap_eV": 1.6, "gap_type": "indirect, but nearly direct", "least_direct_gap_eV": 1.61, "sizes_of_the_largest_moments_within_atomic_spheres_μB": {"Fe": 3.91, "Br": 0.13}}, "ground_state": {"method": "r²SCAN+U+rVV10", "program": "dft", "energy_above_hull_meV_per_atom": 60, "band_gap_eV": 0.78, "magnetic_order": "antiferromagnetic"}, "run_times": {"this_property": ["HSE06 single point with band energies (32 atoms, 6 k-points, bands at 9 k-points, spin-polarised): 1.7 min on 32 vCPUs (Intel Xeon)."]}}